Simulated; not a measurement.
{"material": "amorphous SiO₂/largely crystalline HfO₂ with an oxide layer of 75% Gd and 25% Zr", "family": "dipole layers between amorphous silica and largely crystalline hafnia", "design": {"dopant": "Zr", "codopant": "Gd", "share": 75}, "added_cations_1e14_per_cm2": {"Gd": 5.44, "Zr": 1.81}, "method": "Learned potentials made this structure. NEP89 quenched the two films, and PET-MAD relaxed them, and then, with every mass set to 25 u, melted the middle of the stack at 5000 K, held it at 3200 K for 4.5 ps, cooled it to 1400 K in 9 ps and then to 100 K, and relaxed it. r²SCAN in VASP at 420 eV (PAW, Γ point, dipole correction) then relaxed it for up to 12 steps, towards 0.12 eV/Å. Atoms tagged 0 stayed where the potentials put them, and those tagged 2 moved as one body. A threshold shift is the vacuum step of a blank, which is the same stack with a layer of HfO₂, less this stack's. The learned potential is poor for open 4f shells, so it melted Y in place of Gd, and only the DFT relaxation tells the two apart. There Gd is trivalent, with its 4f electrons held in the core, so their levels are left out of the gap. Our DFT code has no PAW file of Eu, Gd or Yb with 4f in the core, so VASP calculated these cells. The undoped ones are our DFT code's.", "check_against_measurements": "This method missed its check: for six elements, differences between mean shifts were 0.32 V off, where 0.25 was allowed and predicting no change gives 0.44. That supports a large change's direction, and not its size. The other quantities are unchecked. Measured with Gd alone, in other stacks: about −0.35 V from a cap of unknown dose, though +0.11 V without the gate's silicon overlayer (Caraveo-Frescas et al., Applied Physics Letters, 2012). No measured shift was compared for Zr.", "limits": "There is no silicon channel, gate metal or fixed charge, and the layer was put at the interface by hand. The potentials have no explicit long-range electrostatics. PET-MAD's energies favour large dipoles more than r²SCAN's do, so it probably exaggerates differences between layers. The slab's free faces can set its gap. The melt's height is fixed by an assumed volume for each oxide, which the added thickness mostly repeats.", "note": "This is one small glass. Its step scatters from glass to glass by 0.6 to 1.2 V, depending on the layer, so only the mean of many is a prediction. A state's shares are of its weight inside VASP's PAW spheres, and another division would give other shares.", "zero_of_the_shifts": "The blank only adds HfO₂ to HfO₂, which should shift nothing, yet its vacuum step lies 0.26 ± 0.05 V from that of the stack with no layer, for an unknown cause. So the zero of these shifts is unsure by about that much, and those from the blank were mostly more negative than the measured ones. This layer's mean shift is negative from the blank and positive from the stack with no layer, so the calculation doesn't show which way it moves a threshold.", "threshold_shift_of_all_cells_V": {"mean": -0.244, "standard_error": 0.07, "cells": 128, "mean_from_the_stack_with_no_layer": 0.021}, "r2SCAN": {"vacuum_step_hafnia_less_silica_eV": -0.565, "slab_gap_eV": 4.045, "highest_filled_state_shares": {"Si": 0.0, "O": 0.92, "Hf": 0.06, "Gd": 0.02, "Zr": 0.0}, "lowest_empty_state_shares": {"Si": 0.05, "O": 0.21, "Hf": 0.3, "Gd": 0.3, "Zr": 0.14}, "threshold_shift_V": -0.056, "largest_force_left_eV_per_angstrom": 0.076, "dopants": {"Gd": {"effective_coordination_number": 5.38, "oxygen_bond_angstrom": 2.27, "share_of_its_oxygens_on_Si": 0.37, "share_of_its_oxygens_on_Hf": 0.59}, "Zr": {"effective_coordination_number": 5.3, "oxygen_bond_angstrom": 2.092, "share_of_its_oxygens_on_Si": 0.42, "share_of_its_oxygens_on_Hf": 0.5}}, "Si_O_Si_bridges": 42, "oxygens_on_one_Si": 12, "O_O_bonds": 0}, "structure_from_the_learned_potentials": {"cell_angstrom": [10.5, 10.5, 30.0], "elements": "Si O O Si Si O O O O Si O O O Si O Si O Si O O O O Si O Si Si Si Si O O Si O O O Si Si Si Si O O O O Si O O O Si O O O O O O O O Si O O O O O O O O O Si O Si O Si O Si O O O Hf O O Hf O Hf Hf Hf O O Hf Hf O Hf O O O Hf O Hf O O O O O Hf Hf O O Hf O Hf O O O O O O Hf Hf O O Hf O O O O O Hf O Hf O O O Hf O Hf O O O Hf Hf O O Hf O O O O Gd Zr O Zr O Gd O Gd O O Gd O Gd O O Gd O O O O O", "tags": "011110101110101011011100011100110011010010000101001111111101111000100001212211212121211222211211112122212211112111122122121122222212211212112121111111111111111111111", "positions_angstrom": [[6.169, 8.598, 8.832], [8.807, 0.605, 13.147], [9.79, 3.262, 9.885], [9.94, 0.874, 12.008], [8.572, 4.317, 13.831], [3.147, 6.063, 7.073], [4.537, 5.011, 13.783], [7.966, 6.501, 6.33], [5.56, 8.117, 10.261], [5.783, 8.663, 14.339], [2.339, 0.551, 17.181], [3.481, 0.656, 8.493], [9.35, 1.3, 16.921], [1.668, 5.991, 7.763], [6.218, 8.197, 12.829], [1.436, 3.488, 6.464], [5.744, 8.737, 20.926], [0.225, 8.563, 11.784], [7.749, 8.847, 9.023], [1.877, 3.947, 13.935], [4.942, 1.207, 10.563], [1.525, 7.587, 11.66], [9.06, 3.06, 6.81], [9.16, 4.525, 7.454], [2.323, 1.757, 8.68], [10.22, 3.773, 11.365], [4.511, 4.539, 15.359], [1.842, 6.208, 10.85], [2.502, 4.258, 5.451], [5.231, 5.897, 5.673], [8.759, 7.829, 9.749], [7.608, 3.057, 14.221], [0.892, 1.212, 9.202], [1.892, 6.64, 9.243], [6.392, 7.371, 11.464], [2.67, 2.533, 14.096], [6.396, 6.218, 6.817], [4.566, 5.085, 12.167], [6.425, 4.864, 7.754], [9.197, 1.808, 7.843], [7.959, 5.695, 14.368], [5.918, 7.503, 7.673], [6.14, 3.351, 7.177], [2.119, 2.193, 7.128], [5.834, 2.175, 8.247], [2.865, 2.684, 9.953], [3.899, 4.96, 6.1], [2.381, 8.237, 17.116], [10.445, 3.09, 5.869], [4.702, 3.563, 6.428], [3.891, 2.94, 15.208], [0.557, 10.162, 12.11], [0.788, 4.988, 11.152], [0.182, 2.346, 12.098], [5.851, 5.895, 11.7], [3.918, 2.36, 11.165], [3.258, 5.701, 11.448], [9.197, 0.831, 10.518], [7.493, 2.953, 6.295], [5.999, 1.572, 15.775], [7.917, 7.183, 10.972], [10.062, 8.566, 10.301], [3.305, 1.993, 12.654], [9.209, 6.753, 8.661], [0.376, 6.528, 6.842], [5.028, 0.92, 8.911], [5.831, 7.46, 15.441], [9.854, 1.72, 9.325], [5.696, 10.062, 8.411], [9.309, 6.097, 7.212], [1.32, 4.409, 7.824], [0.864, 4.481, 15.119], [7.37, 10.107, 22.732], [4.668, 9.989, 17.381], [2.116, 2.371, 24.497], [5.62, 3.743, 23.022], [8.964, 6.307, 20.17], [6.671, 6.883, 18.175], [3.872, 6.326, 24.125], [1.988, 6.068, 20.576], [2.12, 3.741, 23.024], [5.45, 10.046, 19.393], [9.119, 8.993, 23.024], [5.958, 1.565, 18.503], [5.622, 5.181, 24.548], [7.159, 2.304, 20.407], [4.005, 2.276, 20.372], [7.368, 7.581, 22.54], [0.372, 6.328, 24.125], [0.367, 7.58, 22.54], [9.12, 7.622, 24.498], [5.732, 6.168, 20.778], [0.407, 7.475, 16.763], [5.622, 10.431, 24.547], [4.51, 1.457, 17.117], [0.249, 8.648, 18.629], [3.993, 8.415, 19.202], [9.238, 3.585, 20.877], [2.117, 7.621, 24.5], [8.927, 7.72, 16.291], [2.119, 8.992, 23.026], [7.372, 6.328, 24.124], [3.864, 7.58, 22.541], [8.905, 1.083, 20.372], [0.37, 1.078, 24.122], [0.37, 10.106, 22.734], [0.243, 2.204, 20.491], [9.266, 8.789, 20.852], [0.86, 6.044, 15.464], [0.291, 3.28, 18.759], [0.366, 2.329, 22.538], [4.851, 3.618, 11.523], [9.917, 3.933, 14.678], [9.27, 4.708, 18.974], [0.421, 7.287, 20.365], [9.12, 10.431, 24.548], [3.863, 2.329, 22.538], [7.134, 7.344, 20.203], [0.372, 4.857, 22.735], [2.12, 10.43, 24.548], [3.495, 0.433, 19.729], [5.617, 2.373, 24.493], [1.863, 8.77, 20.72], [3.897, 6.88, 20.54], [2.123, 5.18, 24.549], [3.87, 1.079, 24.123], [9.117, 2.373, 24.494], [3.87, 4.856, 22.734], [5.618, 7.622, 24.496], [9.12, 3.743, 23.022], [0.404, 6.066, 18.407], [7.371, 1.079, 24.121], [3.869, 10.105, 22.734], [7.734, 3.403, 18.823], [1.273, 3.626, 16.458], [5.619, 8.993, 23.023], [2.276, 9.593, 18.816], [7.365, 2.332, 22.537], [5.569, 3.49, 20.877], [9.234, 9.96, 19.287], [9.121, 5.181, 24.548], [7.38, 9.387, 18.969], [7.371, 4.858, 22.732], [3.945, 5.845, 18.832], [9.121, 9.207, 14.513], [7.464, 6.294, 16.27], [5.719, 0.93, 20.853], [0.688, 1.806, 17.193], [3.514, 5.422, 16.262], [2.299, 4.677, 18.315], [0.518, 9.108, 15.507], [7.543, 2.839, 16.696], [8.976, 4.327, 12.246], [8.667, 4.878, 17.054], [6.664, 1.209, 13.766], [6.971, 9.734, 14.674], [2.517, 9.794, 15.348], [9.748, 8.049, 12.921], [3.545, 2.832, 18.4], [4.486, 7.255, 17.301], [4.374, 9.427, 14.303], [2.126, 3.068, 20.813], [5.965, 4.526, 16.108], [1.842, 1.345, 14.783], [0.663, 0.676, 19.144]]}, "structure_after_r2SCAN": {"cell_angstrom": [10.5, 10.5, 30.0], "elements": "Si O O Si Si O O O O Si O O O Si O Si O Si O O O O Si O Si Si Si Si O O Si O O O Si Si Si Si O O O O Si O O O Si O O O O O O O O Si O O O O O O O O O Si O Si O Si O Si O O O Hf O O Hf O Hf Hf Hf O O Hf Hf O Hf O O O Hf O Hf O O O O O Hf Hf O O Hf O Hf O O O O O O Hf Hf O O Hf O O O O O Hf O Hf O O O Hf O Hf O O O Hf Hf O O Hf O O O O Gd Zr O Zr O Gd O Gd O O Gd O Gd O O Gd O O O O O", "tags": "011110101110101011011100011100110011010010000101001111111101111000100001212211212121211222211211112122212211112111122122121122222212211212112121111111111111111111111", "positions_angstrom": [[6.169, 8.598, 8.832], [8.853, 0.731, 13.108], [9.826, 3.282, 9.808], [9.99, 0.948, 11.982], [8.573, 4.424, 13.652], [3.147, 6.063, 7.073], [4.585, 5.045, 13.686], [7.966, 6.501, 6.33], [5.574, 8.082, 10.238], [5.803, 8.734, 14.164], [2.494, 0.611, 16.898], [3.481, 0.656, 8.493], [9.431, 1.302, 16.611], [1.668, 5.991, 7.763], [6.33, 8.218, 12.717], [1.436, 3.488, 6.464], [5.868, 8.732, 20.611], [0.248, 8.636, 11.749], [7.749, 8.847, 9.023], [1.919, 4.058, 13.713], [4.952, 1.205, 10.563], [1.539, 7.639, 11.642], [9.06, 3.06, 6.81], [9.16, 4.525, 7.454], [2.323, 1.757, 8.68], [10.235, 3.83, 11.275], [4.52, 4.561, 15.244], [1.86, 6.254, 10.846], [2.502, 4.258, 5.451], [5.231, 5.897, 5.673], [8.795, 7.854, 9.731], [7.612, 3.173, 14.051], [0.892, 1.212, 9.202], [1.892, 6.64, 9.243], [6.457, 7.336, 11.406], [2.619, 2.622, 13.985], [6.396, 6.218, 6.817], [4.598, 5.103, 12.087], [6.425, 4.864, 7.754], [9.197, 1.808, 7.843], [7.979, 5.809, 14.173], [5.918, 7.503, 7.673], [6.14, 3.351, 7.177], [2.119, 2.193, 7.128], [5.834, 2.175, 8.247], [2.884, 2.707, 9.917], [3.899, 4.96, 6.1], [2.443, 8.313, 16.849], [10.445, 3.09, 5.869], [4.702, 3.563, 6.428], [3.844, 2.985, 15.083], [0.615, 10.238, 12.058], [0.801, 5.042, 11.112], [0.23, 2.418, 12.014], [5.905, 5.861, 11.602], [3.909, 2.357, 11.138], [3.289, 5.74, 11.397], [9.19, 0.859, 10.521], [7.493, 2.953, 6.295], [5.951, 1.661, 15.481], [7.984, 7.167, 10.938], [10.095, 8.618, 10.257], [3.279, 1.964, 12.602], [9.209, 6.753, 8.661], [0.376, 6.528, 6.842], [5.028, 0.92, 8.911], [5.972, 7.554, 15.268], [9.854, 1.72, 9.325], [5.696, 10.062, 8.411], [9.309, 6.097, 7.212], [1.32, 4.409, 7.824], [0.892, 4.602, 14.896], [7.502, 10.129, 22.413], [4.823, 9.977, 17.103], [2.248, 2.393, 24.178], [5.752, 3.764, 22.703], [9.109, 6.325, 19.93], [6.776, 6.941, 17.985], [4.004, 6.348, 23.806], [2.139, 6.141, 20.26], [2.252, 3.763, 22.706], [5.594, 10.037, 19.084], [9.251, 9.015, 22.706], [6.127, 1.578, 18.197], [5.754, 5.203, 24.229], [7.268, 2.288, 20.113], [4.135, 2.285, 20.094], [7.5, 7.603, 22.222], [0.504, 6.35, 23.806], [0.499, 7.602, 22.221], [9.252, 7.644, 24.179], [5.9, 6.173, 20.548], [0.467, 7.525, 16.563], [5.754, 10.453, 24.229], [4.583, 1.445, 16.9], [0.362, 8.665, 18.395], [4.075, 8.459, 18.951], [9.412, 3.621, 20.588], [2.249, 7.643, 24.181], [8.987, 7.752, 16.183], [2.251, 9.014, 22.707], [7.504, 6.349, 23.805], [3.996, 7.602, 22.222], [9.037, 1.131, 20.05], [0.502, 1.1, 23.804], [0.502, 10.127, 22.415], [0.364, 2.225, 20.175], [9.368, 8.824, 20.556], [0.9, 6.172, 15.186], [0.353, 3.276, 18.455], [0.498, 2.351, 22.219], [4.85, 3.604, 11.494], [9.958, 4.048, 14.428], [9.382, 4.725, 18.723], [0.542, 7.324, 20.091], [9.252, 10.453, 24.229], [3.995, 2.351, 22.22], [7.286, 7.347, 19.963], [0.503, 4.879, 22.416], [2.252, 10.452, 24.23], [3.644, 0.484, 19.358], [5.749, 2.394, 24.175], [1.955, 8.849, 20.446], [4.084, 6.902, 20.252], [2.255, 5.201, 24.231], [4.002, 1.1, 23.804], [9.249, 2.394, 24.175], [4.002, 4.878, 22.416], [5.75, 7.644, 24.177], [9.252, 3.765, 22.703], [0.492, 6.1, 18.154], [7.503, 1.101, 23.802], [4.001, 10.127, 22.416], [7.811, 3.48, 18.609], [1.294, 3.735, 16.22], [5.751, 9.015, 22.705], [2.379, 9.638, 18.551], [7.497, 2.354, 22.219], [5.694, 3.483, 20.584], [9.366, 9.998, 18.993], [9.253, 5.203, 24.229], [7.523, 9.473, 18.648], [7.503, 4.88, 22.413], [4.138, 5.872, 18.58], [9.052, 9.347, 14.5], [7.531, 6.323, 16.116], [5.828, 0.928, 20.537], [0.779, 1.838, 16.835], [3.496, 5.471, 16.079], [2.42, 4.706, 18.149], [0.494, 9.241, 15.436], [7.571, 2.833, 16.499], [8.934, 4.379, 12.058], [8.753, 4.89, 16.813], [6.648, 1.365, 13.462], [6.881, 9.914, 14.462], [2.484, 9.86, 15.038], [9.758, 8.184, 12.894], [3.714, 2.871, 18.144], [4.53, 7.342, 17.02], [4.321, 9.315, 14.05], [2.25, 3.115, 20.485], [5.973, 4.585, 15.976], [1.68, 1.5, 14.667], [0.779, 0.696, 18.819]]}, "run_times": ["melt and quench of 2 cells with the learned potential PET-MAD, 64 runs (165 atoms): 2,067 to 12,737 s each on 4 vCPUs (AMD EPYC, Intel Xeon).", "r²SCAN relaxation in VASP, 128 runs (165 atoms): 1,001 to 4,158 s each on 16 vCPUs (AMD EPYC, Intel Xeon).", "HSE06 single point in VASP, 4 runs (165 atoms): 1,374 to 1,859 s each on 16 vCPUs (AMD EPYC, Intel Xeon)."]}